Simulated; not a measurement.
{"formula": "Lu5Sn3", "space_group": "P6_3/mcm", "property": "relaxed structure and ground state", "method": {"name": "PBE", "program": "VASP 6.6.1", "in_general": "The crystal is relaxed with density functional theory in VASP, a plane-wave PAW code, using PBE, a GGA functional, with spin. DFT starts from a learned potential's guess (PET-MAD or PET-OMat) where that lies near the starting structure, and from the starting structure too where the guess goes far. A few collinear magnetic orders are tried wherever a moment survives, and the relaxation keeps the starting symmetry unless such an order lowers it. All this is at 0 K, for perfectly ordered crystals, without zero-point energy, spin–orbit coupling, a Hubbard U or long-range dispersion forces. VASP gives the energies, forces and stresses, and our own optimiser moves the atoms and the cell, with the stress corrected for the finite cutoff."}, "structure": {"cell": {"a": 8.772, "c": 6.389}, "sites": [["Lu", "4d", "1/3", "2/3", 0], ["Lu", "6g", 0.2366, 0, 0.25], ["Sn", "6g", 0.6045, 0, 0.25]], "relaxed_in": "PBE", "starting_structure": "a calculated one from the Materials Project", "before_relaxation": {"space_group": "P6_3/mcm", "cell": {"a": 8.708, "c": 6.368}, "sites": [["Lu", "4d", "1/3", "2/3", 0], ["Lu", "6g", 0.2373, 0, 0.25], ["Sn", "6g", 0.6054, 0, 0.25]]}}, "values": {"volume_Å3_per_atom": 26.61, "density_g_per_cm3": 9.6, "formation_energy_eV_per_atom": -0.649, "band_gap_eV": 0.0, "magnetic_order": "none"}, "notes_on_the_results": {"notes": ["Relaxed Lu₅Sn₃: space group P6_3/mcm, 16 atoms in the primitive cell, 26.61 Å³ per atom, 9.60 g/cm³", "Neighbours: Lu1 has 6 Sn at 3.13 Å and 8 Lu (2 at 3.19 and 6 at 3.78 Å). Lu2 has 5 Sn (2 at 3.02, 1 at 3.23 and 2 at 3.49 Å) and 10 Lu (2 at 3.59, 4 at 3.78 and 4 at 3.81 Å). Sn has 9 Lu at 3.02 to 3.49 Å. The shortest Sn–Sn distance is 3.68 Å.", "Formation energy: −0.649 eV per atom, from hcp Lu (space group P6_3/mmc) and grey Sn (space group Fd-3m).", "Magnetism: no moments. No lower state came from starting with parallel spins.", "Band gap (PBE): none, so it is a metal. The density of states at the Fermi level, averaged over about 0.1 eV, is 0.58 per eV per atom."]}, "run_times": {"this_calculation": ["VASP, PBE single point, 4 runs (16 atoms): from 74 s (80 k-points, light settings) to 3.8 min (175 k-points) on 32 vCPUs, summing to 9.3 min.", "The learned potential PET-OMat, finite-difference Hessian to precondition DFT's relaxation (16 atoms): 8 s on 4 vCPUs (AMD EPYC).", "VASP, PBE relaxation (16 atoms, 80 k-points, 3 steps): 4.8 min on 32 vCPUs (AMD EPYC).", "VASP, PBE single point with band energies (16 atoms, 150 k-points, bands at 47 k-points): 5.9 min on 32 vCPUs (Intel Xeon).", "Together these used 11 vCPU-hours."]}}